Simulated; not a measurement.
{"material": "HfMo₂ on 3C-SiC(110)", "family": "contacts to silicon carbide", "design": {"semiconductor": "3C-SiC", "face": "(110)", "contact": "HfMo2"}, "name": "HfMo₂ on 3C-SiC(110)", "semiconductor": "3C-SiC", "semiconductor_face": "(110)", "contact": "HfMo2", "contact_structure": "relaxed from COD 1522747", "contact_space_group": "Fd-3m", "spin": "none, so any magnetic order is left out", "terminating_element": null, "segregated_element": null, "method": "Periodic cells of alternating semiconductor and contact, each with two interfaces and its own orientation of the contact, which takes the strain. The learned potential PET-MAD chose each cell's endings and arrangement. Our DFT code then relaxed all but the semiconductor's middle in r²SCAN (PAW, 480 eV). A barrier joins r²SCAN's Fermi level to the bulk's HSE06 band edges through the electrostatic potential in that middle, with spin–orbit coupling in the valence edge. It and the interface energy are means of the cell's two interfaces. The interface energy is against the bulk semiconductor and the strained contact, whose strain energy is the learned potential's, at the chemical potentials given, which are in the middle of any range that is left free, and against the pure element for any added atoms. That with no reservoir has each cell at the potentials that favour it least, of those that the two crystals allow. A relaxation has settled once its forces are under 0.12 eV/Å and the next step promises under 0.03 eV, or once they are under 0.35 eV/Å and two steps have gained under 0.03 eV.", "check_against_measurements": {"summary": "This method failed its comparison with measurements on such contacts. Against 8 published barriers of cleanly laid or reacted contacts on bare 6H-SiC, it was 0.39 eV off (root mean square), and 0.18 eV too high on average. Seven more, on oxygen-covered 3C-SiC, were 0.71 eV too low. Over all 15, the difference between two contacts was 0.51 eV off, which is worse than the 0.41 eV of predicting none, and had the right sign in only 12 of 23 pairs that differ by 0.2 eV or more. Most compounds, and interface energies, are unchecked. The calculated gaps are 0.11 to 0.14 eV under the measured ones in Hara's thesis (Kyoto University). So these values are this method's, and aren't known to be a real contact's.", "properties": {}}, "notes": ["with one cell, the barrier is that of the arrangement found, and another search could give a different one", "every interface is clean and at 0 K; the search lets the outer 3 to 4 Å of each crystal mix, which for a reactive metal can take up most or all of the contact, as that may be only 11 Å thick", "the search is short and can miss the lowest arrangement, and the barriers have no image lowering or band bending", "the k-mesh is shifted to leave out the zone's centre, so states at a band's very edge aren't sampled; a negative barrier means that the Fermi level lies in the band, and its size is rough", "VASP supplied the band edges' small steps from the k-mesh to the true extrema, and the spin–orbit shift"], "electron_barrier_eV": 0.27, "hole_barrier_eV": 1.95, "hse06_band_gap_eV": 2.22, "interface_energy_J_per_m2": 1.84, "interface_energy_with_no_reservoir_J_per_m2": 1.99, "values_are": "means over the cells", "cells_without_a_result": 0, "barrier_standard_error_eV": 0.27, "barrier_standard_error_is": "from the 0.27 eV by which such a contact's cells usually scatter", "chemical_potentials_against_the_elements_eV": {"Si": -0.36, "C": -0.36, "Hf": -0.25, "Mo": -0.13}, "cells": [{"contact_face": "(110)", "contact_strains_percent": [-0.1, -0.1], "area_angstrom2": 40.2, "formula": "C38Hf10Mo20Si40", "electron_barrier_eV": 0.27, "hole_barrier_eV": 1.95, "interface_energy_J_per_m2": 1.84, "rough_electron_barriers_at_the_semiconductors_upper_and_lower_faces_from_the_field_in_its_middle_eV": [0.46, 0.08], "k_mesh": [6, 4, 1], "largest_force_eV_per_angstrom": 0.066, "relaxation_settled": true, "thickest_mixed_layer_angstrom": 0.0, "contact_atoms": 30, "contact_atoms_over_3.6_angstrom_from_the_semiconductors": 17, "structure_from_the_learned_potential": {"lattice_angstrom": [[3.079, 4.354, 0.0], [-6.157, 4.354, 0.0], [2.788, 0.621, 33.555]], "species": ["Mo", "Mo", "Hf", "Mo", "Mo", "Hf", "Mo", "Mo", "C", "Si", "Si", "Si", "Si", "C", "C", "Si", "Si", "C", "C", "C", "Si", "Si", "Si", "C", "Si", "C", "Si", "C", "Si", "C", "Si", "C", "Si", "C", "Si", "C", "Si", "C", "Si", "C", "Si", "C", "Si", "C", "Si", "C", "Si", "C", "Si", "C", "Si", "C", "Si", "C", "Si", "C", "Si", "C", "Si", "C", "Si", "C", "Si", "C", "Si", "C", "Si", "C", "Si", "C", "Si", "C", "Si", "C", "C", "Si", "C", "Si", "C", "Si", "Si", "Si", "C", "C", "Si", "C", "Mo", "Mo", "Hf", "Hf", "Mo", "Mo", "Hf", "Hf", "Mo", "Mo", "Mo", "Mo", "Hf", "Mo", "Mo", "Hf", "Mo", "Mo", "Hf", "Mo", "Mo", "Hf"], "cartesian_positions_angstrom": [[-0.759, 6.25, -13.511], [0.761, 1.904, -13.507], [1.573, 4.606, -12.249], [-4.585, 4.097, -12.24], [-3.075, 6.263, -12.237], [-1.531, 3.517, -12.13], [0.69, 1.828, -10.703], [-0.835, 6.319, -10.688], [-1.657, 1.428, -10.289], [-2.973, 7.922, -10.217], [-3.205, 4.702, -10.06], [0.183, 4.252, -10.009], [-1.558, 2.222, -8.576], [-3.094, 3.344, -8.556], [0.045, 3.209, -8.467], [-4.55, 6.48, -8.38], [-1.559, 6.548, -8.38], [-3.083, 7.6, -8.362], [-1.556, 1.121, -6.996], [-1.526, 5.407, -6.915], [-3.086, 4.34, -6.932], [0.023, 4.342, -6.935], [-0.016, 0.031, -6.918], [-4.613, 5.414, -6.882], [-1.542, 6.527, -5.377], [-3.078, 3.257, -5.401], [-4.613, 6.532, -5.367], [-3.084, 7.625, -5.392], [-1.54, 2.179, -5.403], [0.006, 3.264, -5.397], [-3.079, 4.354, -3.848], [-1.539, 5.442, -3.848], [-6.157, 4.354, -3.848], [-4.618, 5.442, -3.848], [0.0, 4.354, -3.848], [-1.539, 1.088, -3.848], [-1.539, 6.531, -2.309], [-3.079, 3.265, -2.309], [-4.618, 6.531, -2.309], [-3.079, 7.619, -2.309], [-1.539, 2.177, -2.309], [0.0, 3.265, -2.309], [-3.079, 4.354, -0.77], [-1.539, 5.442, -0.77], [-6.157, 4.354, -0.77], [-4.618, 5.442, -0.77], [0.0, 4.354, -0.77], [-1.539, 1.088, -0.77], [-1.539, 6.531, 0.77], [-3.079, 3.265, 0.77], [-4.618, 6.531, 0.77], [-3.079, 7.619, 0.77], [-1.539, 2.177, 0.77], [0.0, 3.265, 0.77], [-3.079, 4.354, 2.309], [-1.539, 5.442, 2.309], [-6.157, 4.354, 2.309], [-4.618, 5.442, 2.309], [0.0, 4.354, 2.309], [-1.539, 1.088, 2.309], [-1.539, 6.531, 3.848], [-3.079, 3.265, 3.848], [-4.618, 6.531, 3.848], [-3.079, 7.619, 3.848], [-1.539, 2.177, 3.848], [0.0, 3.265, 3.848], [-3.075, 4.361, 5.389], [-1.534, 5.452, 5.408], [-6.153, 4.344, 5.385], [-4.622, 5.439, 5.385], [-0.007, 4.357, 5.377], [-1.539, 1.08, 5.389], [-1.544, 2.162, 6.921], [-3.086, 7.58, 6.91], [-0.01, 3.258, 6.914], [1.525, 2.163, 6.942], [-3.06, 3.268, 6.94], [-1.532, 6.542, 6.971], [-4.667, 5.441, 8.417], [-0.068, 4.396, 8.407], [-3.104, 4.444, 8.441], [-3.018, 8.626, 8.441], [1.586, 5.384, 8.476], [-1.516, 5.521, 8.529], [-0.905, 2.371, 9.765], [-2.833, 7.818, 10.126], [-3.621, 2.551, 10.427], [-1.781, 4.601, 10.617], [-4.724, 5.338, 10.702], [1.32, 4.22, 10.823], [-2.551, 6.896, 11.97], [-1.067, 2.479, 12.142], [-3.368, 4.147, 13.35], [-0.298, 5.249, 13.368], [1.314, 2.528, 13.397], [-0.264, 0.353, 13.427], [-1.062, 2.534, 14.746], [-2.589, 6.887, 14.714], [-4.899, 5.254, 16.065], [-3.38, 2.528, 16.035], [-1.833, 4.708, 16.029], [1.251, 4.164, 16.069], [-2.595, 6.882, 17.388], [-1.06, 2.527, 17.38], [-0.278, 5.239, 18.702], [1.249, 2.53, 18.754], [-0.302, 0.348, 18.754], [-3.363, 4.163, 18.685]]}, "structure_relaxed_in_r2scan": {"lattice_angstrom": [[3.079, 4.354, 0.0], [-6.157, 4.354, 0.0], [2.788, 0.765, 33.619]], "species": ["Mo", "Mo", "Hf", "Mo", "Mo", "Hf", "Mo", "Mo", "C", "Si", "Si", "Si", "Si", "C", "C", "Si", "Si", "C", "C", "C", "Si", "Si", "Si", "C", "Si", "C", "Si", "C", "Si", "C", "Si", "C", "Si", "C", "Si", "C", "Si", "C", "Si", "C", "Si", "C", "Si", "C", "Si", "C", "Si", "C", "Si", "C", "Si", "C", "Si", "C", "Si", "C", "Si", "C", "Si", "C", "Si", "C", "Si", "C", "Si", "C", "Si", "C", "Si", "C", "Si", "C", "Si", "C", "C", "Si", "C", "Si", "C", "Si", "Si", "Si", "C", "C", "Si", "C", "Mo", "Mo", "Hf", "Hf", "Mo", "Mo", "Hf", "Hf", "Mo", "Mo", "Mo", "Mo", "Hf", "Mo", "Mo", "Hf", "Mo", "Mo", "Hf", "Mo", "Mo", "Hf"], "cartesian_positions_angstrom": [[-0.748, 6.13, -13.514], [0.768, 1.792, -13.522], [1.597, 4.512, -12.246], [-4.565, 3.962, -12.255], [-3.043, 6.149, -12.249], [-1.512, 3.438, -12.148], [0.706, 1.722, -10.737], [-0.738, 6.242, -10.665], [-1.584, 1.414, -10.298], [-2.937, 7.845, -10.22], [-3.186, 4.606, -10.08], [0.22, 4.168, -9.995], [-1.535, 2.214, -8.578], [-3.079, 3.327, -8.552], [0.042, 3.221, -8.415], [-4.565, 6.472, -8.41], [-1.55, 6.514, -8.391], [-3.074, 7.565, -8.369], [-1.55, 1.114, -6.995], [-1.53, 5.408, -6.898], [-3.083, 4.336, -6.931], [0.018, 4.35, -6.914], [-0.013, 0.016, -6.932], [-4.616, 5.405, -6.89], [-1.546, 6.53, -5.379], [-3.078, 3.253, -5.394], [-4.614, 6.528, -5.378], [-3.086, 7.625, -5.389], [-1.537, 2.177, -5.409], [0.009, 3.262, -5.384], [-3.079, 4.354, -3.848], [-1.539, 5.442, -3.848], [-6.157, 4.354, -3.848], [-4.618, 5.442, -3.848], [0.0, 4.354, -3.848], [-1.539, 1.088, -3.848], [-1.539, 6.531, -2.309], [-3.079, 3.265, -2.309], [-4.618, 6.531, -2.309], [-3.079, 7.619, -2.309], [-1.539, 2.177, -2.309], [0.0, 3.265, -2.309], [-3.079, 4.354, -0.77], [-1.539, 5.442, -0.77], [-6.157, 4.354, -0.77], [-4.618, 5.442, -0.77], [0.0, 4.354, -0.77], [-1.539, 1.088, -0.77], [-1.539, 6.531, 0.77], [-3.079, 3.265, 0.77], [-4.618, 6.531, 0.77], [-3.079, 7.619, 0.77], [-1.539, 2.177, 0.77], [0.0, 3.265, 0.77], [-3.079, 4.354, 2.309], [-1.539, 5.442, 2.309], [-6.157, 4.354, 2.309], [-4.618, 5.442, 2.309], [0.0, 4.354, 2.309], [-1.539, 1.088, 2.309], [-1.539, 6.531, 3.848], [-3.079, 3.265, 3.848], [-4.618, 6.531, 3.848], [-3.079, 7.619, 3.848], [-1.539, 2.177, 3.848], [0.0, 3.265, 3.848], [-3.075, 4.364, 5.391], [-1.536, 5.455, 5.404], [-6.152, 4.348, 5.388], [-4.622, 5.444, 5.386], [-0.009, 4.361, 5.382], [-1.539, 1.082, 5.384], [-1.537, 2.168, 6.912], [-3.084, 7.586, 6.909], [-0.009, 3.271, 6.922], [1.526, 2.172, 6.945], [-3.056, 3.272, 6.938], [-1.532, 6.551, 6.966], [-4.666, 5.448, 8.419], [-0.058, 4.429, 8.418], [-3.113, 4.438, 8.447], [-3.01, 8.631, 8.441], [1.599, 5.382, 8.455], [-1.515, 5.54, 8.518], [-0.986, 2.342, 9.766], [-2.843, 7.82, 10.132], [-3.559, 2.576, 10.52], [-1.741, 4.647, 10.576], [-4.716, 5.336, 10.701], [1.308, 4.249, 10.86], [-2.556, 6.933, 11.986], [-1.037, 2.541, 12.137], [-3.339, 4.178, 13.347], [-0.299, 5.295, 13.369], [1.304, 2.543, 13.414], [-0.268, 0.38, 13.453], [-1.051, 2.563, 14.767], [-2.564, 6.901, 14.728], [-4.879, 5.275, 16.09], [-3.36, 2.552, 16.078], [-1.807, 4.728, 16.066], [1.269, 4.18, 16.089], [-2.57, 6.906, 17.416], [-1.037, 2.548, 17.418], [-0.273, 5.268, 18.753], [1.268, 2.558, 18.787], [-0.282, 0.382, 18.788], [-3.345, 4.18, 18.744]]}}], "notes_on_the_results": {"notes": ["the search could add or remove atoms at the chemical potentials given, as if from a reservoir, and the interface energy includes what that gained; had the two crystals been their only source, with pure elements left over, the same cells would give 1.99 J/m², or less if those elements reacted in turn"]}, "run_times": ["structure search with the learned potential PET-MAD (108 atoms): 536 s on 16 vCPUs (AMD EPYC).", "r²SCAN relaxation in our DFT code (108 atoms): 256 s on 16 vCPUs (AMD EPYC).", "r²SCAN single point in our DFT code (108 atoms): 385 s on 16 vCPUs (AMD EPYC)."]}